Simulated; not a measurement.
{"formula": "Li4TeO5", "space_group": "P-1", "property": "phonon spectrum", "method": {"name": "harmonic phonons by finite displacements in r²SCAN", "program": "Our DFT code for the forces and phonopy 4.13 for the dynamical matrices, with our own scripts for the force constants, their interpolation and the sums", "known_error": "In our tests of r²SCAN, 11 of 136 crystals with a measured structure had an imaginary mode, and in 7 crystals whose lowest mode was at 20i to 73i cm⁻¹, VASP's lay within 9 cm⁻¹ of it. Those tests had phonopy's usual interpolation, and not this one, which hasn't been tested against measurement. It's least sure for the softest sound waves, which it can make too stiff or too soft, above all in layers, chains or molecules."}, "notes": ["The force constants are from frozen waves at 8 distinct wavevectors, on a superlattice that is at least 10 Å across.", "The LO–TO splitting is from Born charges and ε∞ found by perturbation theory in our DFT code with r²SCAN.", "The optical frequencies at Γ are without the shift of the longitudinal modes.", "The zone's boundary is listed only where a wave doubles the cell.", "A negative frequency is an imaginary one.", "Wavevectors q are in the reciprocal axes of the conventional cell.", "The values leave out spin–orbit coupling.", "The remaining notes are on the crystal's structure and ground state.", "The gap in r²SCAN is typically 20 to 30% too narrow, by our tests."], "caution": "Some of these results are doubtful; see the notes after them.", "values": {"has_imaginary_modes": true, "most_imaginary_frequency_cm-1": -35, "most_imaginary_at": "q = (0, 1/2, 0)", "highest_frequency_cm-1": 797, "optical_frequencies_at_gamma_cm-1": [82, 106, 158, 209, 229, 230, 240, 242, 247, 251, 264, 270, 274, 282, 284, 290, 311, 312, 318, 318, 327, 331, 331, 347, 347, 359, 362, 365, 381, 385, 388, 399, 405, 408, 414, 432, 443, 449, 465, 469, 476, 483, 484, 508, 518, 524, 556, 585, 604, 654, 662, 677, 693, 701, 711, 721, 744], "highest_longitudinal_frequency_at_gamma_cm-1": 797, "frequencies_at_zone_boundary_cm-1": {"q = (0, 1/2, 0)": [-35, 111, 112, 125, 147, 157, 206, 215, 216, 231, 240, 247, 248, 256, 263, 264, 285, 287, 294, 299, 305, 316, 322, 325, 333, 337, 345, 347, 350, 363, 369, 374, 388, 390, 404, 414, 431, 435, 446, 447, 458, 462, 470, 473, 475, 506, 520, 532, 539, 577, 592, 609, 638, 669, 675, 700, 713, 741, 748, 770], "q = (1/2, 1/2, 0)": [-23, 121, 135, 142, 161, 165, 192, 199, 227, 236, 244, 251, 252, 260, 261, 266, 272, 281, 288, 293, 298, 304, 321, 322, 328, 342, 344, 354, 363, 368, 372, 384, 385, 390, 396, 398, 405, 413, 417, 423, 434, 455, 477, 489, 504, 523, 532, 536, 548, 553, 581, 605, 669, 677, 688, 701, 718, 727, 748, 752], "q = (0, 0, 1/2)": [47, 67, 92, 102, 114, 128, 199, 222, 236, 244, 244, 247, 250, 261, 261, 270, 279, 286, 300, 301, 313, 318, 319, 323, 325, 346, 347, 354, 369, 372, 378, 383, 393, 403, 405, 411, 411, 435, 450, 459, 462, 468, 473, 477, 487, 491, 512, 527, 551, 552, 588, 626, 663, 667, 691, 693, 696, 718, 750, 774], "q = (0, 1/2, 1/2)": [54, 79, 84, 136, 150, 152, 195, 219, 233, 239, 242, 248, 250, 257, 264, 268, 274, 285, 298, 301, 312, 313, 318, 320, 327, 335, 343, 347, 362, 362, 369, 373, 379, 385, 404, 412, 431, 436, 443, 451, 453, 454, 463, 476, 496, 506, 509, 533, 570, 576, 587, 597, 632, 665, 691, 698, 706, 724, 752, 785], "q = (1/2, 0, 0)": [76, 96, 118, 120, 146, 155, 182, 216, 227, 231, 244, 248, 254, 257, 266, 268, 273, 285, 293, 294, 311, 318, 322, 328, 337, 344, 351, 353, 355, 364, 377, 384, 385, 394, 405, 407, 411, 417, 435, 436, 446, 458, 477, 484, 499, 504, 519, 533, 541, 543, 564, 597, 658, 684, 688, 716, 720, 728, 763, 763], "q = (1/2, 1/2, 1/2)": [77, 103, 143, 153, 155, 157, 210, 210, 219, 220, 240, 248, 248, 260, 262, 272, 275, 277, 282, 292, 296, 308, 308, 323, 328, 339, 347, 353, 356, 371, 376, 379, 383, 390, 391, 394, 403, 415, 428, 433, 433, 460, 469, 502, 506, 527, 532, 539, 543, 549, 583, 605, 666, 677, 682, 709, 721, 732, 737, 749], "q = (1/2, 0, 1/2)": [79, 98, 122, 123, 154, 155, 198, 205, 215, 237, 243, 243, 256, 258, 266, 269, 272, 287, 292, 294, 304, 309, 320, 320, 328, 340, 348, 353, 359, 374, 377, 378, 390, 393, 413, 413, 418, 424, 429, 437, 449, 459, 462, 489, 492, 507, 527, 531, 538, 546, 564, 598, 657, 680, 700, 702, 719, 744, 754, 755]}, "dispersion_cm-1": {"(ζ, 0, 0)": {"ζ = 0": [0, 0, 0, 85, 106, 158, 209, 229, 235, 240, 242, 250, 256, 264, 271, 281, 283, 284, 290, 311, 314, 318, 320, 327, 331, 334, 347, 350, 360, 365, 381, 385, 388, 396, 399, 408, 412, 432, 440, 446, 449, 469, 476, 483, 483, 508, 518, 524, 544, 557, 585, 624, 654, 663, 693, 701, 706, 717, 744, 794], "ζ = 1/4*": [57, 71, 83, 110, 120, 148, 198, 227, 231, 237, 239, 248, 256, 265, 268, 274, 281, 288, 296, 299, 302, 319, 320, 325, 334, 340, 346, 355, 364, 365, 381, 382, 383, 391, 403, 411, 417, 427, 431, 445, 448, 458, 470, 480, 497, 515, 522, 530, 536, 541, 586, 600, 655, 674, 698, 705, 716, 718, 748, 785], "ζ = 1/2": [76, 96, 118, 120, 146, 155, 182, 216, 227, 231, 244, 248, 254, 257, 266, 268, 273, 285, 293, 294, 311, 318, 322, 328, 337, 344, 351, 353, 355, 364, 377, 384, 385, 394, 405, 407, 411, 417, 435, 436, 446, 458, 477, 484, 499, 504, 519, 533, 541, 543, 564, 597, 658, 684, 688, 716, 720, 728, 763, 763]}, "(0, ζ, 0)": {"ζ = 0": [0, 0, 0, 106, 113, 158, 211, 229, 231, 240, 242, 248, 251, 264, 273, 277, 284, 290, 290, 311, 313, 318, 319, 327, 331, 335, 347, 352, 360, 365, 381, 385, 385, 399, 404, 408, 413, 431, 443, 449, 463, 469, 476, 482, 483, 508, 513, 518, 554, 563, 585, 622, 654, 664, 686, 693, 701, 718, 744, 781], "ζ = 1/4*": [34, 76, 88, 106, 133, 148, 207, 222, 226, 236, 241, 247, 254, 257, 264, 277, 284, 288, 297, 303, 313, 314, 319, 321, 329, 337, 345, 348, 361, 365, 373, 385, 388, 392, 405, 414, 424, 428, 442, 448, 455, 462, 473, 477, 488, 505, 515, 524, 546, 573, 589, 615, 644, 671, 674, 698, 711, 727, 748, 776], "ζ = 1/2": [-35, 111, 112, 125, 147, 157, 206, 215, 216, 231, 240, 247, 248, 256, 263, 264, 285, 287, 294, 299, 305, 316, 322, 325, 333, 337, 345, 347, 350, 363, 369, 374, 388, 390, 404, 414, 431, 435, 446, 447, 458, 462, 470, 473, 475, 506, 520, 532, 539, 577, 592, 609, 638, 669, 675, 700, 713, 741, 748, 770]}, "(0, 0, ζ)": {"ζ = 0": [0, 0, 0, 93, 106, 158, 214, 229, 232, 240, 242, 247, 251, 264, 274, 276, 284, 290, 290, 311, 314, 318, 322, 329, 331, 347, 347, 355, 362, 365, 381, 385, 388, 399, 400, 408, 413, 431, 443, 449, 459, 467, 476, 480, 483, 508, 511, 518, 536, 574, 585, 635, 654, 674, 692, 693, 701, 712, 744, 778], "ζ = 1/4*": [33, 52, 72, 85, 109, 143, 216, 219, 237, 239, 243, 247, 253, 255, 271, 275, 282, 288, 296, 302, 316, 318, 321, 323, 329, 345, 348, 355, 362, 371, 381, 385, 390, 399, 405, 407, 413, 433, 446, 453, 464, 466, 473, 477, 487, 502, 508, 524, 540, 567, 586, 631, 658, 671, 690, 694, 699, 716, 747, 776], "ζ = 1/2": [47, 67, 92, 102, 114, 128, 199, 222, 236, 244, 244, 247, 250, 261, 261, 270, 279, 286, 300, 301, 313, 318, 319, 323, 325, 346, 347, 354, 369, 372, 378, 383, 393, 403, 405, 411, 411, 435, 450, 459, 462, 468, 473, 477, 487, 491, 512, 527, 551, 552, 588, 626, 663, 667, 691, 693, 696, 718, 750, 774]}}, "density_of_states": {"bin_width_cm-1": 40, "percent_of_modes": [1, 1, 3, 5, 1, 6, 11, 10, 9, 10, 8, 6, 5, 5, 3, 1, 3, 5, 4, 1], "percent_imaginary": 0.2}, "mean_frequency_cm-1": null, "zero_point_energy_meV_per_atom": null, "vibrational_entropy_J_per_K_mol_atoms": null, "isochoric_heat_capacity_J_per_K_mol_atoms": null}, "structure": {"cell": {"a": 5.1, "b": 5.162, "c": 7.749, "alpha": 107.7, "beta": 101.99, "gamma": 101.72}, "sites": [["Li", "1a", 0, 0, 0], ["Li", "1f", 0.5, 0, 0.5], ["Li", "2i", 0.0739, 0.196, 0.6813], ["Li", "2i", 0.2043, 0.3861, 0.3961], ["Li", "2i", 0.271, 0.6058, 0.1127], ["Te", "2i", 0.3911, 0.7893, 0.788], ["O", "2i", 0.0755, 0.6101, 0.847], ["O", "2i", 0.1636, 0.817, 0.5725], ["O", "2i", 0.2812, 0.0097, 0.2494], ["O", "2i", 0.3677, 0.1688, 0.9561], ["O", "2i", 0.449, 0.4384, 0.6694]], "relaxed_in": "r²SCAN", "starting_structure": "a measured one from the Crystallography Open Database"}, "ground_state": {"method": "r²SCAN", "program": "our DFT code", "energy_above_hull_meV_per_atom": 0, "magnetic_order": "none"}, "notes_on_the_results": {"notes": ["For the interpolation, each force constant, apart from the dipoles' part, which is summed by Ewald's method, is shared among its pair's periodic images, with weights that fall as the seventh power of their distance, and the shares are then adjusted to meet Born and Huang's conditions of rotational invariance and zero stress. That leaves the modes at the superlattice's own wavevectors as they were calculated.", "There are imaginary modes at 2 of the 8 wavevectors that were calculated. The lowest calculated mode is 35i cm⁻¹ at q = (0, 1/2, 0). It has 55% of its kinetic energy on Li, 23% on O and 22% on Te. Li moves furthest. So the crystal would distort at 0 K, unless zero-point motion prevents it. Heat can make such a structure stable, which harmonic phonons can't show.", "The sums over the modes don't count as values, since they need every mode to be real. With every imaginary mode, which is 0.2% of all, taken as a real one of the same size, the sums over the zone give a mean frequency of 392 cm⁻¹, a zero-point energy of 72.9 meV per atom, and at 298 K an entropy of 16.0 and a heat capacity of 18.4 J/(K·mol of atoms). The lowest gap in the spectrum runs from 165 to 182 cm⁻¹.", "The dispersion's lines are in the reciprocal axes of the conventional cell, and run from Γ up to the wave that doubles the primitive cell. A point with * is interpolated, which is least sure for the lowest branches, and can make a real mode imaginary, or an imaginary one real. At ζ = 0 the longitudinal modes have their shift for that direction."]}, "run_times": {"this_property": ["Our DFT code, r²SCAN single point, 286 runs: from 6 s (20 atoms, 96 k-points) to 16 s (40 atoms, 48 k-points) on 16 vCPUs (AMD EPYC), summing to 56 min.", "Our DFT code, r²SCAN DFPT permittivity and Born charges with their ground state (20 atoms, 60 k-points, further k-points of its own for the field's response): 19 s on 16 vCPUs (AMD EPYC).", "phonopy, phonon spectrum and thermal properties from given force constants (20 atoms): 13 s on 4 vCPUs (AMD EPYC).", "phonopy, phonon spectrum and thermal properties from given force constants (20 atoms): 2.0 min on 1 vCPU (Intel Xeon).", "phonopy, phonon density of states from given force constants (20 atoms): 45 s on 1 vCPU (Intel Xeon).", "phonopy, phonon dispersion from given force constants (20 atoms): 1 s on 1 vCPU (Intel Xeon).", "Together these used 15 vCPU-hours."]}}